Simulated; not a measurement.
{"formula": "La3BiSe6", "space_group": "Cmc2_1", "property": "surface energy and band edges", "of": {"face": "(0 1 0)", "termination": "3 Se, with Bi at 0.86 Å beneath it as cut"}, "method": {"name": "r²SCAN+rVV10 on a slab, with HSE06 for the band edges that are marked so", "program": "dft", "known_error": "In our tests on ten faces, ionisation energies were on average 0.4 eV off in HSE06 and 0.8 in r²SCAN, and up to 1.1 and 1.7 too low (MgO), and seven faces' affinities 0.3 and 0.4 eV off on average, and up to 0.9 and 1.2; the surface energy is untested."}, "notes": ["The band edges are the crystal's own, and leave out the face's states in the gap.", "The cut breaks 7.1 La–Se (3.04 to 3.15 Å) and 4.7 Bi–Se (2.72 Å) bonds per nm², for the two new faces together.", "The slab is bare and stoichiometric. A learned potential (PET-OMat) chose its cut and starting positions, from which r²SCAN+rVV10 relaxed it, with its middle held. A reconstruction may have been missed.", "The remaining notes are on the crystal's structure and ground state.", "Without spin–orbit coupling, the gap in r²SCAN+rVV10 of a compound of Pb, Bi or Po can be far wider than the real one, as it is in PbTe and Bi₂Te₃.", "With spin–orbit coupling a gap in r²SCAN+rVV10 is usually too narrow, so it needn't be nearer the real one than the gap without."], "caution": "Some of these results are doubtful; see the notes after them.", "values": {"surface_energy_J_per_m2": 0.64, "ionisation_energy_eV": 6.19, "electron_affinity_eV": 4.59, "ionisation_energy_hse06_eV": 6.44, "electron_affinity_hse06_eV": 4.41, "gap_at_face_eV": 1.35, "filled_surface_states_above_valence_top_eV": 0.26, "tensile_surface_stress_averaged_over_directions_N_per_m": 0.5, "outer_atoms_move_out_from_slab_middle_A": {"Se": {"least": -0.35, "greatest": 0.12}}}, "structure": {"cell": {"a": 11.533, "b": 14.451, "c": 7.329}, "sites": [["La", "4a", 0, 0.0972, 0], ["La", "8b", 0.185, 0.3992, 0.0965], ["Bi", "4a", 0, 0.324, 0.6147], ["Se", "4a", 0, 0.2675, 0.2442], ["Se", "4a", 0, 0.4919, 0.855], ["Se", "8b", 0.1645, 0.0303, 0.2957], ["Se", "8b", 0.1686, 0.2369, 0.8104]], "relaxed_in": "r²SCAN+rVV10", "starting_structure": "a calculated one from the Alexandria database", "slab": {"atoms": 60, "thickness_A": 21.7, "surface_cell": {"a": 7.33, "b": 11.53, "gamma": 90.0}}}, "ground_state": {"method": "r²SCAN+rVV10", "program": "dft", "energy_above_hull_meV_per_atom": 58, "magnetic_order": "none"}, "notes_on_the_results": {"notes": ["Relaxing forms new Bi–Se bonds of 2.62 Å in place of severed ones.", "It moves Bi atoms by up to 1.2 Å, so the values are of a face that has rearranged, and may no longer end as it was cut.", "The values leave out spin–orbit coupling, which takes the crystal's gap from 1.61 to 1.34 eV, and can move both band edges.", "Another cut of this face gives 0.7 J/m².", "The remaining notes are on the crystal's structure and ground state.", "The ground state's band edges weren't searched for again with spin–orbit coupling, so its gap with that may be too wide."]}, "run_times": {"this_property": ["The learned potential PET-OMat, first guess at the structure, which DFT may not use (20 atoms): 14 s on 4 vCPUs (AMD EPYC).", "The learned potential PET-OMat, screening and relaxations of candidate slabs, 4 runs (at most 128 atoms): from 59 s (1 face) to 8.3 min (13 faces) on 16 vCPUs (AMD EPYC), summing to 14 min.", "r²SCAN+rVV10 relaxation in a fixed cell, 8 runs (cell with vacuum): from 61 s (60 atoms, 6 k-points, 4 steps) to 2.9 min (60 atoms, 6 k-points, 7 steps) on 16 vCPUs (Intel Xeon), summing to 16 min.", "r²SCAN+rVV10 single point, 22 runs: from 16 s (40 atoms, 4 k-points, cell with vacuum) to 19 min (120 atoms, 15 k-points, cell with vacuum) on 16 vCPUs (Intel Xeon), summing to 56 min.", "r²SCAN+rVV10 single point, 4 runs (20 atoms): from 38 s (3×3×3 k-mesh) to 69 s (30 k-points) on 4 vCPUs (Intel Xeon), summing to 3.4 min.", "r²SCAN+rVV10 single point (120 atoms, 15 k-points, cell with vacuum): 12 min on 32 vCPUs (Intel Xeon).", "r²SCAN+rVV10 single point with band energies, 4 runs (60 atoms, cell with vacuum): from 3.0 min (9 k-points, bands at 14 k-points) to 5.4 min (12 k-points, bands at 14 k-points) on 16 vCPUs (Intel Xeon), summing to 18 min.", "r²SCAN+rVV10 single point with band energies, 2 runs (20 atoms, bands at 1 k-point): 36 s (16 k-points) and 45 s (3×3×3 k-mesh) on 4 vCPUs (Intel Xeon).", "HSE06 single point with band energies (20 atoms, 16 k-points, bands at 3 k-points): 37 s on 32 vCPUs (AMD EPYC).", "HSE06 single point, 4 runs (40 atoms, cell with vacuum): from 2.4 min (4 k-points) to 9.1 min (6 k-points) on 16 vCPUs (Intel Xeon), summing to 18 min.", "Together these used 40 vCPU-hours.", "These runs were for 8 cuts of its faces together."]}}